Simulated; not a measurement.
{"formula": "Al2SnO5", "space_group": "Cmcm", "property": "refractive index and optical absorption", "method": {"name": "r²SCAN by independent particles, moved to HSE06's gap, without excitons, local fields, phonons or spin–orbit coupling", "program": "dft", "known_error": "In our tests on 54 crystals with direct gaps over 1.2 eV, it missed the refractive index measured below the gap by 3% on average, while Abbe numbers were about a quarter too high, and absorption near the edge was often only half the measured."}, "notes": ["The remaining notes are on the crystal's structure and ground state.", "The gap in r²SCAN is typically 20 to 30% too narrow, by our tests."], "values": {"refractive_index_at_long_wavelengths": 1.76, "electronic_permittivity": 3.08, "refractive_index_at_589_nm": 1.78, "refractive_index_at_589_nm_by_polarisation": {"along a": 1.75, "along b": 1.76, "along c": 1.82}, "birefringence_at_long_wavelengths": 0.068, "birefringence_at_589_nm": 0.073, "abbe_number": 53, "onset_of_direct_absorption_at_1_per_μm_eV": 5.45, "onset_above_band_gap_eV": 0.35, "onset_of_direct_absorption_at_10_per_μm_eV": 6.03, "direct_absorption_at_589_nm_per_μm": 0, "efficiency_of_an_ideal_solar_cell_0.5_μm_thick_by_direct_absorption_percent": 0.0}, "structure": {"cell": {"a": 3.637, "b": 9.571, "c": 10.057}, "sites": [["Al", "8f", 0, 0.1361, 0.0528], ["Sn", "4c", 0, 0.8133, 0.25], ["O", "4c", 0, 0.2226, 0.25], ["O", "8f", 0, 0.0435, 0.6097], ["O", "8f", 0, 0.3102, 0.5659]], "relaxed_in": "r²SCAN", "starting_structure": "a calculated one from the Alexandria database"}, "ground_state": {"method": "r²SCAN", "program": "dft", "energy_above_hull_meV_per_atom": 98, "magnetic_order": "none"}, "notes_on_the_results": {"notes": ["Every transition is moved up by 1.09 eV, which makes the least direct gap 5.23 eV, as in HSE06. The band gap in HSE06 is 5.10 eV, and without phonons nothing is absorbed between the two.", "The transition across r²SCAN's least direct gap, at Γ, is weak: its Kane energy 2|p|²/m is 0.10 eV, as a mean over polarisations (0.00 along a, 0.00 along b and 0.31 along c). The first transition at that point whose mean Kane energy is 1 eV or more lies 0.22 eV higher.", "Some polarisation reaches 1 per μm at 5.43 eV, and at 5.75 eV all of them do, a spread of 0.33 eV. By axis, it is first reached at 5.75 eV along a, 5.45 eV along b and 5.43 eV along c.", "Up to 12 eV, the mean ε₂, smoothed, has peaks of 1.9 at 7.7 eV and 3.4 at 11.5 eV.", "The onsets share the error of HSE06's gap. In our tests on crystals other than halides to which it gave 4 to 6 eV, HSE06 missed 14 measured band gaps by 0.4 eV on average, nearly always too narrow, and 28 edges of absorption by as much, either way."]}, "run_times": {"this_property": ["HSE06 single point with band energies (16 atoms, 30 k-points, bands at 4 k-points): 12 s on 16 vCPUs (AMD EPYC).", "r²SCAN single point with independent-particle optics, 2 runs (16 atoms, 96 k-points): 15 s (1 k-point for the optics, 26 empty bands) and 63 s (42 empty bands) on 4 vCPUs.", "Together these used 8.4 vCPU-minutes."]}}